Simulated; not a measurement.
{"formula": "Y4Mg3Co", "space_group": "P4/mmm", "property": "relaxed structure and formation energy", "method": {"name": "r²SCAN", "program": "dft", "known_error": "On magnetic metals in our tests, it missed measured formation enthalpies by 0.08 eV per atom and volumes by 2% on average. Its competing phases and elements may have used any of our builds. Put on one zero, their energies agreed within 0.13 meV per atom in nine of ten, but about one magnetic run in fifty ended in another state."}, "notes": ["A learned potential took the relaxation's first steps, and DFT finished it. No distortion of lower symmetry was looked for, except any that an order of spins or orbitals brings, so the crystal may be unstable against one.", "The hull is built from a list of measured and predicted phases of these elements, in the same method. Most of those were relaxed by a learned potential and then loosely by DFT, which in a few left the potential's cell as it was.", "In our tests the cohesive energies of 22 transition metals missed by 0.4 eV per atom on average, and a compound carries its elements' errors in proportion.", "The states at the Fermi level are averaged over about 0.1 eV.", "A label such as Y1 counts that element's sites, in the structure's order.", "The formation energy is relative to hcp Y (ferromagnetic in r²SCAN, unlike the real metal; the moments lower that metal by about 40 meV per Y atom), hcp Mg and ferromagnetic fcc Co (lower in r²SCAN than its usual form).", "Our list of phases has no other structure of this formula, so none was compared.", "r²SCAN puts the magnetic metals Cr, Fe and Co too low in energy beside many of their compounds, so one that has been made can seem unstable, most of all where that element is among its competing phases. In our tests, the formation energies of CoSb, Co₂P, Zr₂Co, HfCo₂, FeGe, FeSi and Cr₃Si lay about 0.1 to 0.2 eV per atom above measured ones, but those of Pt's alloys with Cr or Fe (CrPt₃, FePt, FePt₃ and Fe₃Pt) lay about as far below.", "r²SCAN can give a metal moments that are too large, or that the real one lacks, and can choose the wrong order."], "values": {"formation_energy_eV_per_atom": -0.108, "energy_above_hull_meV_per_atom": 6, "cohesive_energy_eV_per_atom": 3.4, "band_gap_eV": 0.0, "states_at_fermi_level_per_eV_per_atom": 0.7, "unenhanced_sommerfeld_coefficient_mJ_per_K2_per_mol_of_atoms": 1.64, "density_g_per_cm3": 3.94, "volume_Å3_per_atom": 25.71, "magnetic_order": "ferrimagnetic", "kind_of_order_is_decided_in_this_method": true, "net_moment_μB_per_formula_unit": 0.15, "dimensions_of_bonding": 3, "is_polar": false, "nearest_neighbours_Å": {"Y–Co": 2.97, "Y–Mg": 3.31}, "neighbours": {"Y1": "8 Mg (4 at 3.31 and 4 at 3.32 Å) and 4 Y at 3.53 Å [cuboctahedron]", "Y2": "4 Co at 2.97 Å, 5 Y (1 at 3.22 and 4 at 3.53 Å) and 4 Mg at 3.38 Å", "Mg1": "8 Y at 3.31 Å and 4 Mg at 3.53 Å [cuboctahedron]", "Mg2": "8 Y (4 at 3.32 and 4 at 3.38 Å) and 4 Mg at 3.53 Å", "Co": "8 Y at 2.97 Å [cube]"}, "shortest_distances_of_other_pairs_Å": {"Co–Co": 3.53, "Mg–Co": 3.89}, "lowest_mixture_of_other_formulas": [{"formula": "YMg", "space_group": "Pm-3m", "share_of_atoms": 0.75, "formation_energy_eV_per_atom": -0.112, "structure_is_from": "the Materials Project"}, {"formula": "YCo", "space_group": "R-3m", "share_of_atoms": 0.25, "formation_energy_eV_per_atom": -0.116, "structure_is_from": "the Materials Project"}], "energy_above_that_mixture_meV_per_atom": 6}, "structure": {"cell": {"a": 3.533, "c": 16.478}, "sites": [["Y", "2g", 0, 0, 0.1317], ["Y", "2g", 0, 0, 0.4022], ["Mg", "1c", 0.5, 0.5, 0], ["Mg", "2h", 0.5, 0.5, 0.2642], ["Co", "1d", 0.5, 0.5, 0.5]], "relaxed_in": "r²SCAN", "before_relaxation": {"source": "a calculated one from the Alexandria database", "space_group": "P4/mmm", "cell": {"a": 3.501, "c": 16.625}, "sites": [["Y", "2g", 0, 0, 0.1332], ["Y", "2g", 0, 0, 0.4033], ["Mg", "1c", 0.5, 0.5, 0], ["Mg", "2h", 0.5, 0.5, 0.265], ["Co", "1d", 0.5, 0.5, 0.5]]}}, "run_times": {"relaxation_and_ground_state": ["The learned potential PET-OMat, first guess at the structure, which DFT may not use (8 atoms): 8 s on 4 vCPUs (AMD EPYC).", "r²SCAN single point, 6 runs: from 10 s (8 atoms, 256 k-points, light settings) to 31 s (8 atoms, 392 k-points, spin-polarised) on 4 vCPUs (AMD EPYC), summing to 2.1 min.", "r²SCAN single point, 10 runs (spin-polarised): from 13 s (16 atoms, 128 k-points, light settings) to 77 s (32 atoms, 196 k-points) on 16 vCPUs (AMD EPYC), summing to 5.5 min.", "r²SCAN relaxation, 3 runs (spin-polarised): from 27 s (8 atoms, 256 k-points, 8 steps) to 42 s (16 atoms, 128 k-points, 8 steps) on 16 vCPUs (AMD EPYC), summing to 1.7 min.", "r²SCAN single point with band energies (8 atoms, 784 k-points, bands at 130 k-points, spin-polarised): 20 s on 16 vCPUs (AMD EPYC).", "Together these used 2.2 vCPU-hours."]}}